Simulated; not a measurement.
{"formula": "Nd3Ni2Sn7", "space_group": "Cmmm", "property": "surface energy and work function", "of": {"face": "(0 1 0)", "terminations": ["2 Sn, with Ni at 1.04 Å beneath it as cut", "NdSn, with 2 Sn at 2.48 Å beneath it as cut"]}, "method": {"name": "r²SCAN on a slab", "program": "our DFT code", "known_error": "In our r²SCAN tests, work functions were 0.2 eV too low on average and up to 0.7 (37 faces of 16 crystals), and five elements' mean surface energies within 21% of measurement; compounds' are untested."}, "notes": ["The slab has no spin, so any moment that Ni would take up at the face is left out.", "The surface stress is rough: in our test on one face of a metal, it went from 0.8 to 1.9 N/m with the mesh and the thickness.", "The cut breaks 19.1 Nd–Sn (3.37 to 3.38 Å), 19.1 Sn–Sn (3.37 Å) and 4.8 Nd–Ni (3.52 Å) bonds per nm², for the two new faces together.", "The slab's two sides differ, so its energy and stress are their means, and any pair of numbers is in the order of the terminations.", "The slab is bare and stoichiometric. A learned potential (PET-OMat) chose its cut and starting positions, from which r²SCAN relaxed it, with its middle held. A reconstruction may have been missed, and no other thickness was tried.", "The values leave out spin–orbit coupling.", "The remaining notes are on the crystal's structure and ground state.", "Nd is calculated as trivalent, with its 4f electrons held in the core, so their moment and levels are left out. Its PAW file is pslibrary's, regenerated with an added f projector that was set by agreement with VASP.", "The ground state's values with spin–orbit coupling are our DFT code's without it, plus the changes that VASP finds in r²SCAN, since our DFT code can't add it with our PAW files that hold 4f electrons in the core."], "values": {"mean_surface_energy_J_per_m2": 0.96, "work_function_eV": [4.75, 3.75], "mean_tensile_surface_stress_averaged_over_directions_N_per_m": 1.8, "outer_atoms_move_out_from_slab_middle_A": [{"Sn": {"least": -0.24, "greatest": 0.45}}, {"Sn": 0.25, "Nd": -0.11}]}, "structure": {"cell": {"a": 4.591, "b": 27.448, "c": 4.571}, "sites": [["Nd", "2a", 0, 0, 0], ["Nd", "4j", 0, 0.3148, 0.5], ["Ni", "4i", 0, 0.1283, 0], ["Sn", "2c", 0.5, 0, 0.5], ["Sn", "4i", 0, 0.2184, 0], ["Sn", "4i", 0, 0.4096, 0], ["Sn", "4j", 0, 0.0901, 0.5]], "relaxed_in": "r²SCAN", "starting_structure": "a calculated one from the Materials Project", "slab": {"atoms": 12, "thickness_A": 13.7, "surface_cell": {"a": 4.57, "b": 4.59, "gamma": 90.0}}}, "ground_state": {"method": "r²SCAN", "program": "our DFT code", "energy_above_hull_meV_per_atom": 21, "magnetic_order_without_4f_moments": "none"}, "notes_on_the_results": {"notes": ["Another cut of this face gives 0.97 J/m²."]}, "run_times": {"this_property": ["The learned potential PET-OMat, first guess at the structure, which DFT may not use (12 atoms): 8 s on 4 vCPUs (AMD EPYC).", "The learned potential PET-OMat, screening and relaxations of candidate slabs, 4 runs: from 29 s (at most 112 atoms, 1 face) to 4.6 min (at most 112 atoms, 15 faces) on 16 vCPUs (AMD EPYC), summing to 6.8 min.", "Our DFT code, r²SCAN relaxation in a fixed cell, 4 runs (cell with vacuum): from 30 s (12 atoms, 64 k-points, 6 steps) to 1.8 min (48 atoms, 18 k-points, 8 steps) on 16 vCPUs (AMD EPYC), summing to 4.5 min.", "Our DFT code, r²SCAN single point, 8 runs: from 14 s (12 atoms, 144 k-points, cell with vacuum) to 2.0 min (48 atoms, 36 k-points, cell with vacuum) on 16 vCPUs (AMD EPYC), summing to 7.9 min.", "Together these used 5.1 vCPU-hours.", "These runs were for 4 cuts of its faces together."]}}